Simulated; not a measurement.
{"step": "N2H4* → NH2NH* + H*", "covered_by": "F*, 14 in the cell, or 12.8 a nm²", "face": "Ir(211)", "about": "Part of a network of reactions for the thermal atomic layer deposition of Ir on itself. The slab was cut from the crystal at rev-vdW-DF2's lattice (a = 3.859 Å), and is 8.5 Å thick, with its lowest 50% of atoms held. It has (111) terraces three atoms wide, between (100) steps. In rev-vdW-DF2's tests of this slab with Cl, CO and an adatom, a finer k-mesh than the energies' moved an energy of adsorption by up to 0.008 eV (0.4%), a wider cell (where the site was the same) by 0.009 eV (0.5%), and more held layers by 0.02 eV (1.2%), where the percentages are of those energies' mean size.", "method": "Plane-wave PAW DFT in our DFT code. rev-vdW-DF2 made the structures and vibrations, from starts that learned potentials proposed, and r²SCAN+rVV10, optB88-vdW and RPBE are single points on those structures. optB88-vdW is close kin to rev-vdW-DF2, so their agreement shows little. RPBE has no dispersion, so it binds large fragments too weakly, to the slab and to each other. A star marks what is adsorbed. Energies are electronic, with no zero-point energy unless they say so. PET-MAD ran with D3 dispersion. The slab is Ir72, with its lowest 36 atoms held, in a cell of 1.09 nm² by 22.5 Å, with a dipole correction. Its k-mesh is 2×2 shifted for structures and 3×3 shifted for energies, which are extrapolated from a Gaussian smearing of 0.2 eV. Each energy had a search for lower electronic states. rev-vdW-DF2's also tested for a magnet, and the other methods have spin only where it found one. In a bond or a structure the slab's atoms are marked (s) and the layer's (l), and z is from the slab's highest atom under the layer alone. Atoms count as bonded within 1.22 times the sum of their covalent radii plus 0.1 Å, and hollows of different stacking aren't told apart. Wavenumbers are with the slab held still, so by the reduced mass the stretch of a bond to one of its atoms is too low, by up to about half where that atom is much the lighter. The layer is held still too, so the stretch of a heavy atom's bond to one of its light atoms can be several times too low. The layer's copies are spectators, and whatever the equation names is added to them. Every structure has that same count, which stay whole on the slab but are arranged anew, and its energy is taken against the layer alone, as its own search arranged it, which needn't be the lowest way. What is added can squeeze the spectators into the rest of a small cell, which can cost more than on a wide face at this coverage. Only a metal atom that is added, bare or in a complex, may bond to spectators, and not if one of its ligands is their like. Any other bond to one counts as another species, and so as another step. Whether such a layer would form, or last at a process's temperature, isn't tested here. Each reactant and product is at its lowest found, in a cell of its own with the whole layer.", "the_layer_alone_in_rev-vdW-DF2": {"copies_by_their_bonds": {"F to 2 Ir": 8, "F to 1 Ir": 6}}, "search": "The learned potential PET-MAD began 18 scans and 40 guesses with the bonds half made, tried tops in 64 further arrangements of the spectators, and refined the lowest. DFT tried 3 of its lowest paths, and a lower one may exist. Moves between sites, of the spectators too, are taken to be faster than the step.", "known_errors": ["Against 15 barriers of small molecules on Ru, Rh, Ir and NiAl, derived from measurements (three are those of functionals that match molecular beams, one of them RPBE), the mean absolute error was 0.41 eV (46% of the mean size) in rev-vdW-DF2, 0.50 (55%) in r²SCAN+rVV10, 0.35 (39%) in optB88-vdW and 0.16 (18%) in RPBE. On average rev-vdW-DF2 put the 7 from the gas 0.56 eV (77%) too low, the 5 splittings on the surface 0.29 eV (31%) too low and the 3 recombinations 0.28 eV (22%) too high. In rev-vdW-DF2, 29 differences between them of over 0.2 eV (0.87 on average) were 58% off, and 86% had the right sign. So rev-vdW-DF2 missed our pass mark (0.2 eV and 25%, with differences under 50% off and 85% right in sign). RPBE met it. Trends between faces are barely tested. No measured case had a halogen, a precursor or a large ligand, or was on Mo or a silicide.", "That check is of clean faces. Among spectators only two values were checked, water's binding among O on Ru and CO's barrier to burning among O on Rh (with 0.44 of a layer, against the measured 0.5), and the mean absolute error was 0.18 eV (20% of the mean size) in rev-vdW-DF2, 0.33 (37%) in r²SCAN+rVV10, 0.18 (21%) in optB88-vdW and 0.27 (30%) in RPBE. These are too few for a pass.", "A lower arrangement may exist. A fragment that is no step's reactant has seldom had such a start.", "Of 161 random states and tops on covered faces, a search twice as long from another seed found one lower by over 0.1 eV for 29 (18%), by 1.12 eV at most, and only a higher one for 25. It found one for 1 of the 2 that had none.", "In 14 random cases with no spin in the narrower cells, VASP's r²SCAN+rVV10 gave the saddles' heights over their two ends within 0.008 eV of this program's on average (1.0% of their mean size), and 0.04 eV at worst."], "outcome": "The top is a saddle that was converged on DFT's forces, with a negative curvature along its mode. DFT relaxations from its two sides gave the structures before and after it. Those could stop at 0.05 eV/Å, so either may be a shelf and no true minimum.", "top_above_the_reactants_eV": {"covered": {"rev-vdW-DF2": 1.73, "r²SCAN+rVV10": 1.88, "optB88-vdW": 1.8, "RPBE": 1.75, "range": "0.15 eV, 8% of their mean size (0.15 eV without RPBE)"}, "clean": {"rev-vdW-DF2": 0.66, "r²SCAN+rVV10": 0.7, "optB88-vdW": 0.7, "RPBE": 0.75}}, "top_above_the_free_molecule_eV": {"covered": {"rev-vdW-DF2": -1.91, "r²SCAN+rVV10": -1.86, "optB88-vdW": -1.78, "RPBE": -0.67, "range": "1.24 eV, 80% of their mean size (0.13 eV without RPBE)", "signs": "agree"}, "clean": {"rev-vdW-DF2": -1.42, "r²SCAN+rVV10": -1.64, "optB88-vdW": -1.31, "RPBE": -0.48}}, "top_above_the_products_eV": {"covered": {"rev-vdW-DF2": 0.75, "r²SCAN+rVV10": 0.68, "optB88-vdW": 0.8, "RPBE": 1.0, "range": "0.32 eV, 40% of their mean size (0.12 eV without RPBE)"}, "clean": {"rev-vdW-DF2": 1.19, "r²SCAN+rVV10": 1.33, "optB88-vdW": 1.18, "RPBE": 1.14}}, "reaction_energy_eV": {"covered": {"rev-vdW-DF2": 0.98, "r²SCAN+rVV10": 1.2, "optB88-vdW": 1.0, "RPBE": 0.75, "range": "0.45 eV, 46% of their mean size (0.22 eV without RPBE)", "signs": "agree"}, "clean": {"rev-vdW-DF2": -0.53, "r²SCAN+rVV10": -0.63, "optB88-vdW": -0.48, "RPBE": -0.38}}, "rise_of_the_top_from_the_clean_face_eV": {"rev-vdW-DF2": -0.49, "r²SCAN+rVV10": -0.22, "optB88-vdW": -0.47, "RPBE": -0.19, "range": "0.30 eV, 88% of their mean size (0.27 eV without RPBE)", "signs": "agree"}, "rates": {"about": "By transition-state theory, at kT/h over the highest in free energy of the top and the two sides, with no tunnelling, diffusion or count of equivalent paths. Where two fragments meet, a constant is per site, and is to be multiplied by both coverages. The adsorbate's atoms vibrate harmonically on a rigid slab, with imaginary modes and those under 50 cm⁻¹ raised to that, which understates the entropy of what is loosely bound. They leave out the layer's own vibrations and the entropy of its arrangements.", "°C": [200, 300, 400], "forward": {"rev-vdW-DF2_zero_point_change_to_the_top_eV": -0.24, "rev-vdW-DF2_prefactor_over_the_top_at_300_°C_per_s": "7.3e+12", "log10_rate_constant_per_s": {"rev-vdW-DF2": [-3.1, -0.2, 1.8], "r²SCAN+rVV10": [-4.7, -1.6, 0.7], "optB88-vdW": [-3.8, -0.8, 1.3], "RPBE": [-3.3, -0.4, 1.6], "range": [1.6, 1.4, 1.1], "range_without_RPBE": [1.6, 1.4, 1.1]}}, "backward": {"rev-vdW-DF2_zero_point_change_to_the_top_eV": -0.02, "rev-vdW-DF2_prefactor_over_the_top_at_300_°C_per_s": "3.0e+12", "log10_rate_constant_per_s": {"rev-vdW-DF2": [4.7, 6.1, 7.1], "r²SCAN+rVV10": [5.4, 6.7, 7.6], "optB88-vdW": [4.2, 5.7, 6.7], "RPBE": [2.1, 3.9, 5.2], "range": [3.3, 2.8, 2.4], "range_without_RPBE": [1.2, 1.0, 0.9]}}, "from_the_gas": {"about": "Of an ideal gas that is trapped at every collision, and then either leaves or takes this step, on 15 sites a nm². It assumes a free way to where the path begins, which may be a ready hole in the layer, so the real chance may be orders of magnitude lower.", "collisions_per_site_and_s_at_10_Pa": [14000.0, 13000.0, 12000.0], "log10_chance_per_collision_if_the_way_in_is_free": {"rev-vdW-DF2": [0.0, 0.0, 0.0], "r²SCAN+rVV10": [0.0, 0.0, 0.0], "optB88-vdW": [0.0, 0.0, 0.0], "RPBE": [0.0, 0.0, -0.1], "range": [0.0, 0.0, 0.1], "range_without_RPBE": [0.0, 0.0, 0.0]}}}, "in_rev-vdW-DF2": {"apart": {"N2H4*": "N to 1 Ir (×2)", "H*": "H to 2 Ir", "NH2NH*": "N to 1 Ir"}, "along_the_path": {"before": {"eV_against_the_top_on_the_structures_mesh": -1.74, "parting_N1–H2_Å": 1.03, "bonded": "N to 1 Ir (×2)"}, "top": {"eV_against_the_top_on_the_structures_mesh": 0.0, "parting_N1–H2_Å": 1.74, "bonded": "N to 1 Ir (×2); H to 1 Ir"}, "after": {"eV_against_the_top_on_the_structures_mesh": -0.13, "parting_N1–H2_Å": 2.31, "bonded": "N to 1 Ir (×2); H to 2 Ir"}}, "at_the_top": {"bonds_to_the_slab_Å": {"N1–Ir(s)": [2.07], "H2–Ir(s)": [1.75], "N4–Ir(s)": [2.12]}, "own_bonds_Å": {"N1–H3": 1.03, "N1–N4": 1.45, "N4–H5": 1.04, "N4–H6": 1.04}, "bader_charge_e": 0.22, "bader_charges_e": {"N1": -0.58, "H2": 0.1, "H3": 0.43, "N4": -0.68, "H5": 0.47, "H6": 0.48}, "work_function_eV": {"the_layer_alone": 7.7, "with_it": 7.59}, "wavenumbers_cm-1": "366i 234 301 422 520 598 700 749 787 839 900 1160 1180 1301 1514 3155 3252 3275", "to_the_nearest_spectators_Å": ["H6–F(l) 1.85", "H5–F(l) 1.88", "H6–F(l) 2.37"], "structure_Å": "N1 0.00 0.00 0.96; H2 -1.20 -1.14 0.42; H3 0.60 -0.10 1.80; N4 -0.89 1.13 1.11; H5 -1.85 0.83 1.37; H6 -0.50 1.82 1.79; Ir(s) 1.08 0.31 -0.78; Ir(s) -2.56 -2.14 -0.05; Ir(s) -0.92 2.02 -0.82; F(l) 1.21 2.53 1.83; F(l) -3.58 0.90 0.62; F(l) -0.91 4.16 1.79"}}, "doubts": ["The barrier to getting through the layer from the gas has no estimate here, and may be what limits this step."], "run_times": ["a search for a fragment's layers with the learned potential PET-MAD (98 atoms): 3,313 s on 16 vCPUs (AMD EPYC).", "anneals by molecular dynamics, and relaxations with a learned potential, and not DFT (86 atoms): 99 s on one shared H100.", "relaxations with a learned potential, and not DFT (86 atoms): 2 s on one shared H100.", "rev-vdW-DF2 relaxation of a slab in our DFT code, 4 runs (86 atoms): 66 to 117 s each on 16 vCPUs (AMD EPYC).", "rev-vdW-DF2 single point on a slab in our DFT code, with a search for lower electronic states, 4 runs (86 to 92 atoms): 24 to 608 s each on 16 vCPUs (AMD EPYC, Intel Xeon).", "a search for a fragment's poses with the learned potential PET-MAD (78 atoms): 273 s on 16 vCPUs (Intel Xeon).", "a search for a step's saddles with the learned potential PET-MAD, 2 runs (78 to 92 atoms): 716 to 1,931 s each on 16 vCPUs (Intel Xeon).", "a search for a fragment's poses among spectators with the learned potential PET-MAD (92 atoms): 453 s on 16 vCPUs (Intel Xeon).", "rev-vdW-DF2 search for a saddle and its ends in our DFT code, with the learned potential PET-MAD choosing the steps (92 atoms): 877 s on 16 vCPUs (AMD EPYC).", "r²SCAN+rVV10 single point on a slab in our DFT code, with a search for lower electronic states, 2 runs (86 to 92 atoms): 169 to 496 s each on 16 vCPUs (AMD EPYC, Intel Xeon).", "optB88-vdW single point on a slab in our DFT code, with a search for lower electronic states, 2 runs (86 to 92 atoms): 55 to 250 s each on 16 vCPUs (AMD EPYC, Intel Xeon).", "RPBE single point on a slab in our DFT code, with a search for lower electronic states, 2 runs (86 to 92 atoms): 52 to 57 s each on 16 vCPUs (AMD EPYC).", "rev-vdW-DF2 force constants of an adsorbate by finite differences in our DFT code (92 atoms): 1,851 s on 16 vCPUs (Intel Xeon)."]}